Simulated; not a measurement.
{"formula": "Ba4NTe2", "space_group": "I4/mmm", "property": "electric field gradients and quadrupole couplings", "method": {"name": "r²SCAN+rVV10", "program": "dft", "known_error": "In our tests on 74 crystals, 83 quadrupole couplings of various elements lay typically 10% from the measured ones, and within 25% four times in five, though small ones can be far off."}, "notes": ["The gradients are for atoms at rest. Vzz is the tensor's principal value of largest size. A coupling is the size of eQVzz/h, for the isotope's tabulated quadrupole moment Q (Stone, IAEA, INDC(NDS)-0833, 2021). A site's number counts its element's sites in the structure's order.", "Spin–orbit coupling is left out, which can move the gradients at and beside Te. In our tests it moved some heavy elements' by next to nothing, and Bi's in Bi₂Se₃ by over half."], "caution": "Some of these results are doubtful; see the notes after them.", "structure": {"cell": {"a": 5.403, "c": 17.432}, "sites": [["Ba", "4c", 0, 0.5, 0], ["Ba", "4e", 0, 0, 0.1585], ["N", "2a", 0, 0, 0], ["Te", "4e", 0, 0, 0.3608]], "relaxed_in": "r²SCAN+rVV10", "starting_structure": "a calculated one from the Alexandria database"}, "values": {"sites": {"Ba1": {"Vzz_1e21_V_per_m2": -34.2, "asymmetry": 0.1, "isotope": "137Ba", "quadrupole_coupling_size_MHz": 195, "highest_NQR_line_MHz": 97.7}, "Ba2": {"Vzz_1e21_V_per_m2": -17.2, "asymmetry": 0.0, "isotope": "137Ba", "quadrupole_coupling_size_MHz": 98.2, "highest_NQR_line_MHz": 49.1}, "N": {"Vzz_1e21_V_per_m2": 1.73, "asymmetry": 0.0, "Vzz_axis": "along c (towards a neighbouring Ba)", "isotope": "14N", "quadrupole_coupling_size_MHz": 0.857, "highest_NQR_line_MHz": 0.643}, "Te": {"Vzz_1e21_V_per_m2": -7.72, "asymmetry": 0.0}}}, "ground_state": {"method": "r²SCAN+rVV10", "program": "dft", "energy_above_hull_meV_per_atom": 89, "magnetic_order": "none"}, "notes_on_the_results": {"notes": ["By Löwdin's projections, N's p orbital along the axis of Vzz holds 1.35 electrons, and the two across it 1.41 each on average. These counts move charge from anions to cations, so they compare only between sites with like neighbours, and to about 0.03 electron. In our tests an imbalance of under 0.2 electron followed the gradient poorly.", "At Ba1, Ba2 and Te, a coarser mesh of k-points may change the gradient by up to a quarter, or by 0.04 × 10²¹ V/m² where it is small."]}, "run_times": {"this_property": ["r²SCAN+rVV10 single point with electric field gradients, 2 runs (7 atoms): 9 s (800 k-points) and 17 s (1,728 k-points) on 16 vCPUs (Intel Xeon).", "r²SCAN+rVV10 single point (7 atoms, 392 k-points): 27 s on 4 vCPUs (Intel Xeon).", "Together these used 8.7 vCPU-minutes."]}}